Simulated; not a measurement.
{"formula": "NpTa2N5", "space_group": "Cmcm", "property": "band gap", "method": {"name": "HSE06, without phonons or spin–orbit coupling", "program": "dft", "known_error": "We have no test on such magnets, and in our tests on four magnetic dioxides of actinides HSE06 missed the measured gap by 0.3 eV on average."}, "notes": ["Whether the gap is direct is judged in the zone of the magnetic cell, which is twice as large as the crystal's primitive cell and folds its bands.", "HSE06 with spin–orbit coupling isn't set up here for magnets.", "Spin–orbit coupling, which is left out, splits a partly filled f shell, and may change this gap markedly.", "The remaining notes are on the crystal's structure and ground state.", "A partly filled 5f shell has several states in r²SCAN, and a calculation can end in one that is up to 0.1 eV per atom above the lowest, with another gap and another ranking of the magnetic orders.", "The ground state's moments on neptunium are the spins alone, without the orbital moments that spin–orbit coupling brings. The real moments on neptunium, and their order, may be quite different, or they may vanish.", "r²SCAN puts the filled 5f levels of neptunium too high and the empty ones too low, so the real gap may be much wider than r²SCAN's.", "r²SCAN can choose the wrong magnetic order, or give one to a crystal that really has none."], "structure": {"cell": {"a": 3.944, "b": 10.483, "c": 10.701}, "sites": [["Np", "4c", 0, 0.1898, 0.25], ["Ta", "8f", 0, 0.1345, 0.5631], ["N", "4c", 0, 0.7876, 0.25], ["N", "8f", 0, 0.0451, 0.1106], ["N", "8f", 0, 0.3061, 0.0688]], "relaxed_in": "r²SCAN", "starting_structure": "a calculated one from the Alexandria database"}, "values": {"band_gap_eV": 1.86, "gap_type": "indirect", "least_direct_gap_eV": 2.08, "band_gap_with_spin_orbit_eV": null}, "ground_state": {"method": "r²SCAN", "program": "dft", "energy_above_hull_meV_per_atom": 80, "band_gap_eV": 0.69, "band_gap_with_spin_orbit_eV": 0.61, "magnetic_order": "antiferromagnetic"}, "run_times": {"this_property": ["HSE06 single point with band energies (32 atoms, 24 k-points, bands at 6 k-points, spin-polarised): 19 min on 16 vCPUs (Intel Xeon).", "HSE06 single point with band energies (32 atoms, 24 k-points, bands at 6 k-points, spin-polarised): 9.8 min on 32 vCPUs (Intel Xeon).", "PBEsol+U single point, 2 runs (32 atoms, 6 k-points, spin-polarised): 37 to 61 s each on 4 vCPUs (Intel Xeon).", "PBEsol+U search for the lowest filling of the orbitals (32 atoms, 6 k-points, spin-polarised, light settings): 2.7 min on 4 vCPUs (Intel Xeon).", "Together these used 11 vCPU-hours."]}}